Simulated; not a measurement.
{"formula": "BS2", "space_group": "P2_1/c", "property": "point defect", "of": {"defect": "F on S's site", "site": ["S", "4e", 0.3886, 0.7393, 0.7845]}, "method": {"name": "DD-RSH-CAM supercell at one k-point, with the atoms held where r²SCAN+rVV10 left them after a search in PBEsol, and corrected for its size", "program": "VASP 6.6.1, with our DFT code for the band gap and the permittivities, and pydefect 0.10.1 for the correction", "known_error": "Seventeen donors' levels were 0.19 eV from measured ones on average, but the six deeper than 0.1 eV were 0.4 off and the worst 1.7."}, "notes": ["Charges from +1 to −1 were calculated, in a supercell of 72 atoms whose images lie 10.5 Å apart. There, at one mean-value k-point, away from Γ, VASP relaxed 13 defect structures with PBEsol, and then, with r²SCAN+rVV10, the best at each charge that the defect held. A relaxation stops, often at its first step in the second functional, once it is predicted to gain under 4 meV more in the first or 8 meV in the second, and that gain is counted. One that runs out of steps may have up to 50 meV left. The size correction (after Kumagai and Oba) uses a static permittivity of 2.9 to 6.7 by axis. Of three sites it is on the one that is lowest at a charge of +1, by 0.26 and 0.38 eV in PBEsol. Its other charges were started only there, and on another site its levels may differ. Of the four sites that S has, only three were calculated.", "The remaining notes are on the crystal's structure and ground state.", "The gap in r²SCAN+rVV10 is typically 20 to 30% too narrow, by our tests."], "caution": "Some of these results are doubtful; see the notes after them.", "structure": {"cell": {"a": 6.806, "b": 10.544, "c": 7.683, "beta": 117.68}, "sites": [["B", "4e", 0.02, 0.1344, 0.2516], ["B", "4e", 0.1728, 0.6334, 0.7655], ["S", "4e", 0.0832, 0.1977, 0.759], ["S", "4e", 0.2451, 0.5857, 0.2753], ["S", "4e", 0.245, 0.0329, 0.2728], ["S", "4e", 0.3886, 0.7393, 0.7845]], "relaxed_in": "r²SCAN+rVV10", "starting_structure": "a calculated one from the Materials Cloud three-dimensional crystals database, as copied in the data set Massive Atomic Diversity"}, "values": {"stable_charges": null, "transition_levels": null}, "ground_state": {"method": "r²SCAN+rVV10", "program": "our DFT code", "energy_above_hull_meV_per_atom": 0, "magnetic_order": "none"}, "notes_on_the_results": {"notes": ["VASP then ran DD-RSH-CAM on three of the defect's structures and on the perfect cell, with the atoms held. Those are the states that were stable in r²SCAN or might become so, and the hybrid hasn't tested any other charge. The valence-band top is the perfect cell's highest level, moved by r²SCAN's step from its k-point to the true top, and the gap of 4.2 eV is DD-RSH-CAM's by our DFT code. DD-RSH-CAM's share of exact exchange falls from 100% at short range to 23% at long range, which is the inverse of the crystal's electronic permittivity, and is half way between at 0.4 Å.", "Its levels in DD-RSH-CAM aren't settled, since not every run finished soundly.", "Counting from the valence-band top, the study from r²SCAN+rVV10's energies, in HSE06's gap of 3.3 eV, has (0/−1) at 1.79 eV. That puts (0/−1) 1.48 eV below HSE06's conduction-band bottom.", "These further numbers aren't settled. By DD-RSH-CAM's own states, at 0 and −1, (0/−1) lies 1.79 eV below the conduction-band bottom."]}, "run_times": {"this_property": ["Our DFT code, r²SCAN DFPT permittivity and Born charges with their ground state (24 atoms, 32 k-points, further k-points of its own for the field's response): 18 s on 16 vCPUs (AMD EPYC).", "Our DFT code, RPA@r²SCAN dielectric matrix at one q-point with its ground state (24 atoms, 2 k-points, 2,037 empty bands, 150 eV screening cutoff): 82 s on 16 vCPUs (AMD EPYC).", "Our DFT code, DD-RSH-CAM single point (24 atoms, 24 k-points): 71 s on 32 vCPUs (AMD EPYC).", "Our DFT code, DD-RSH-CAM's screened stand-in single point with band energies (24 atoms, 24 k-points, bands at 3 k-points): 2.1 min on 32 vCPUs (AMD EPYC).", "Our DFT code, r²SCAN single point (24 atoms, 24 k-points): 14 s on 4 vCPUs (AMD EPYC).", "Our DFT code, r²SCAN single point (24 atoms, 90 k-points): 12 s on 16 vCPUs (AMD EPYC).", "Our DFT code, r²SCAN single point with band energies, 3 runs (24 atoms, 24 k-points): from 9 s (bands at 43 k-points) to 16 s (bands at 73 k-points) on 16 vCPUs (AMD EPYC), summing to 35 s.", "Our DFT code, HSE06 single point with band energies (24 atoms, 24 k-points, bands at 3 k-points): 82 s on 32 vCPUs (AMD EPYC).", "Our DFT code, r²SCAN single point with band energies (24 atoms, 48 k-points, bands at 4 k-points): 9 s on 16 vCPUs (AMD EPYC).", "Our DFT code, r²SCAN DFPT Γ-point phonons, permittivity and Born charges with their ground state (24 atoms, 32 k-points, further k-points of its own for the field's response): 64 s on 16 vCPUs (AMD EPYC).", "pydefect, finite-size charge corrections, 13 runs: 2 to 3 s each on 4 vCPUs (AMD EPYC), summing to 33 s.", "Its runs, timed or not, include those on the perfect crystal, and the semilocal search for the defect's structures."]}}